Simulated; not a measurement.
{"formula": "Mo2CoPt", "space_group": "Pmmm", "property": "magnetic ground state among collinear orders", "method": {"name": "r²SCAN", "program": "dft", "known_error": "On metals of V to Ni other than oxides and halides in our tests, it told rightly whether a magnet has a net moment or is an antiferromagnet in 82 of 96, made strong magnets' net moments 14% too large on average, and gave moments to 13 of 22 that have no magnetic order. Its competing phases and elements may have used any of our builds. Put on one zero, their energies agreed within 0.13 meV per atom in nine of ten, but about one magnetic run in fifty ended in another state."}, "notes": ["The moments are spins alone, and a site's is that within a sphere whose radius is about 0.4 of its atom's shortest bond.", "The values with spin–orbit coupling rest on a further run, with no atom moved and the spins started along c. All the others leave it out.", "r²SCAN puts the magnetic metals Cr, Fe and Co too low in energy beside many of their compounds, so one that has been made can seem unstable, most of all where that element is among its competing phases.", "Plain r²SCAN's moments in the antiferromagnetic metals that we tested were about right where the measured ones are large, but 1 to 2 μB too high where those are about 2 μB or less. Plain r²SCAN also gives moments, small or large, to many metals that have no magnetic order."], "caution": "Some of these results are doubtful; see the notes after them.", "values": {"magnetic_order": "antiferromagnetic", "kind_of_order_is_decided_in_this_method": true, "net_moment_μB_per_formula_unit": 0.0, "site_moments_μB": {"Co": [1.58, -1.58]}, "with_spin_orbit": {"sizes_of_spin_moments_μB": {"Co": 1.58}}, "without_it_on_the_same_k_points": {"sizes_of_spin_moments_μB": {"Co": 1.58}}, "list_of_orders": [{"order": "the ground state's order (spins opposed in all of the Co–Co pairs at 2.70 Å, none at 3.86 Å, none at 5.40 Å and all at 5.45 Å)", "energy_meV_per_magnetic_atom": -87}, {"order": "spins opposed in all of the Co–Co pairs at 2.70 Å, none at 3.86 Å, none at 5.40 Å and none at 5.45 Å", "energy_meV_per_magnetic_atom": -66}, {"order": "spins opposed in all of the Co–Co pairs at 2.70 Å, all at 3.86 Å, none at 5.40 Å and all at 5.45 Å", "energy_meV_per_magnetic_atom": -52}, {"order": "spins opposed in half of the Co–Co pairs at 2.70 Å, all at 3.86 Å, all at 5.40 Å and all at 5.45 Å", "energy_meV_per_magnetic_atom": -39}, {"order": "parallel spins", "energy_meV_per_magnetic_atom": 0}]}, "structure": {"cell": {"a": 2.698, "b": 3.892, "c": 5.423}, "sites": [["Mo", "2q", 0, 0, 0.2303], ["Co", "1f", 0.5, 0.5, 0], ["Pt", "1h", 0.5, 0.5, 0.5]], "relaxed_in": "r²SCAN", "starting_structure": "a calculated one from the Alexandria database"}, "ground_state": {"method": "r²SCAN", "program": "dft", "energy_above_hull_meV_per_atom": 65}, "notes_on_the_results": {"notes": ["By their coarse meshes of k-points, the list's energies can be several meV off.", "Spins are opposed in all of the Co–Co pairs at 2.70 Å and in none at 3.89 Å. The spins form alternating (101) layers, 2.4 Å apart.", "This is the lowest state found from 11 collinear starts. The list's distances and energies, per Co, are from rougher runs with fewer k-points, on the structure relaxed from parallel spins. With the two compared states relaxed and with the full k-points, this state lies 89 meV per Co below parallel spins. The list leaves out further states, from −33 up."]}}